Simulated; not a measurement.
{"formula": "Ba3Ge2P4", "space_group": "C2/c", "property": "refractive index and optical absorption", "method": {"name": "r²SCAN+rVV10 by independent particles, moved to HSE06's gap, without excitons, local fields, phonons or spin–orbit coupling", "program": "dft", "known_error": "In our tests on 54 crystals with direct gaps over 1.2 eV, it missed the refractive index measured below the gap by 3% on average, while Abbe numbers were about a quarter too high, and absorption near the edge was often only half the measured."}, "notes": ["The onsets share the error of HSE06's gap. In our tests on 150 semiconductors to which it gave 1 to 4 eV, HSE06 missed the measured gap by 0.3 eV on average, and was up to about 1 eV too narrow in ionic ones."], "caution": "The crystal's structure or ground state is in some doubt; see the notes after the results.", "values": {"refractive_index_at_long_wavelengths": 2.96, "electronic_permittivity": 8.74, "refractive_index_at_589_nm": 3.55, "refractive_index_at_589_nm_by_polarisation": {"at 9° from c": 3.44, "along b": 3.49, "nearly perpendicular to the bc plane": 3.73}, "birefringence_at_long_wavelengths": 0.138, "birefringence_at_589_nm": 0.293, "abbe_number": null, "onset_of_direct_absorption_at_1_per_μm_eV": 1.53, "onset_above_band_gap_eV": 0.38, "onset_of_direct_absorption_at_10_per_μm_eV": 2.04, "direct_absorption_at_589_nm_per_μm": 11, "efficiency_of_an_ideal_solar_cell_0.5_μm_thick_by_direct_absorption_percent": 21.5}, "structure": {"cell": {"a": 9.5, "b": 17.186, "c": 7.557, "beta": 122.03}, "sites": [["Ba", "4e", 0, 0.0578, 0.25], ["Ba", "4e", 0, 0.5648, 0.25], ["Ba", "4e", 0, 0.8093, 0.25], ["Ge", "8f", 0.154, 0.3203, 0.3452], ["P", "8f", 0.2449, 0.1978, 0.2912], ["P", "8f", 0.2448, 0.4294, 0.2547]], "relaxed_in": "r²SCAN+rVV10", "starting_structure": "a guess, made by putting other elements into another crystal's structure, and relaxing or resizing it with learned potentials"}, "ground_state": {"method": "r²SCAN+rVV10", "program": "dft", "energy_above_hull_meV_per_atom": 5, "magnetic_order": "none"}, "notes_on_the_results": {"notes": ["Every transition is moved up by 0.42 eV, which makes the least direct gap 1.43 eV, as in HSE06. The band gap in HSE06 is 1.14 eV, and without phonons nothing is absorbed between the two.", "The transition across r²SCAN+rVV10's least direct gap, at Γ, is forbidden or nearly so: its Kane energy 2|p|²/m is under 0.01 eV. The first transition at that point whose mean Kane energy is 1 eV or more lies 0.35 eV higher.", "Some polarisation reaches 1 per μm at 1.49 eV, and at 1.68 eV all of them do, a spread of 0.19 eV. The first polarisation lies at 11° from a and the last at 5° from c, 52° apart.", "Up to 8 eV, the mean ε₂, smoothed by 0.1 eV, has a peak of 11 at 5.2 eV.", "Light of 589 nm lies above the direct gap, so the index there is the real part of a complex one, which we haven't tested and which can change fast with the wavelength. The mean index doesn't rise from 656 nm to 486, where it is 3.46 and 3.45, so it has no Abbe number.", "Sunlight (AM1.5G) offers 42.8 mA/cm² above the band gap of 1.14 eV, of which a film 500 nm thick on a mirror, with no reflection at its front, absorbs 27.9 by direct transitions. With only the radiative loss of a perfect absorber with that gap, a film's efficiency would be 21.5%.", "The remaining notes are on the crystal's structure and ground state.", "At its size, the gap in r²SCAN+rVV10 is typically 20 to 40% too narrow, by our tests, and can be under half the real one."]}, "run_times": {"this_property": ["HSE06 single point with band energies (18 atoms, 36 k-points, bands at 8 k-points): 29 s on 32 vCPUs (AMD EPYC).", "r²SCAN+rVV10 single point with independent-particle optics (18 atoms, 75 k-points, 201 bands, k·p interpolation between the k-points): 63 s on 16 vCPUs (AMD EPYC).", "r²SCAN+rVV10 single point with independent-particle optics (18 atoms, 75 k-points, 1 k-point for the optics, 59 empty bands): 29 s on 16 vCPUs (AMD EPYC).", "Together these used 40 vCPU-minutes."]}}